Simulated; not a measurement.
{"formula": "SrCu4Al8", "space_group": "I4/mmm", "property": "orbital make-up of the electronic states", "method": {"name": "r²SCAN, with Löwdin's projections of the states", "program": "our DFT code", "known_error": "In our tests on 61 crystals, our DFT code and VASP agreed within 0.05 eV on a centre and 1 point on a share nine times in ten, but another choice of orbitals often changes a share by 10 to 60% of itself, and typically moves a centre by 0.1 eV, or by 0.3 for an early metal's d and 0.7 for a metal's p."}, "notes": ["Our DFT code projects the states on free atoms' orbitals, made orthogonal by Löwdin's method, and our own script averages over energy, so counts and shares are approximate.", "A shell's centre is the mean energy of the middle 80% of its filled states, over all its element's atoms, and its marks are the means around their 10% and 90% points. Its count includes its share of the bonds, so a formally empty shell has one too.", "Energies are from the Fermi level, and states are counted down to −12 eV, or −17 for Al 3p. A shell may have gaps between its marks, so its centre is a mean and needn't be a level. Weight in a distant band can pull a mark far out, and the centre too.", "Densities of states are of both spins, and are converged to about 5%, except beside narrow peaks and in dips. Those at the Fermi level are averaged over about 0.1 eV, so beside a steep edge they take in its tail.", "The rest of the states lies in shells that aren't named, such as most elements' outer s, or in no orbital, as between the atoms. Most metals' empty p shells aren't projected on, so their neighbours' counts and shares take in part of that weight.", "The empty d shell of Sr is projected on for the shares, and not for the counts.", "The d shell of Sr is wide enough to take in part of the neighbours' states, so its weight at the Fermi level can be too high."], "structure": {"cell": {"a": 8.864, "c": 5.132}, "sites": [["Sr", "2a", 0, 0, 0], ["Cu", "8f", 0.25, 0.25, 0.25], ["Al", "8i", 0.35, 0, 0], ["Al", "8j", 0.2764, 0.5, 0]], "relaxed_in": "r²SCAN", "starting_structure": "a calculated one, made by putting other elements into a structure from the Materials Project or the Crystallography Open Database and relaxing it with the learned potential PET-OMat"}, "values": {"filled_shells": {"Cu 3d": {"electrons_per_atom": 9.7, "centre_eV": -4.14, "lower_mark_eV": -5.2, "upper_mark_eV": -3.1}, "Al 3p": {"electrons_per_atom": 2.4, "centre_eV": -4.06, "lower_mark_eV": -8.3, "upper_mark_eV": -1.0}}, "states_at_the_fermi_level_per_eV_per_atom": 0.21, "mean_states_per_eV_per_atom_in_ranges_from_the_fermi_level": {"−1.5 to 0 eV": 0.26, "−0.3 to 0 eV": 0.22, "0 to 0.3 eV": 0.21, "0 to 1.5 eV": 0.34}, "shares_at_the_fermi_level_percent": {"Al 3p": 49, "Sr 4d": 11, "Cu 3d": 9, "the rest": 31}, "states_at_the_fermi_level_per_eV_per_atom_of_its_element": {"Sr 4d": 0.3, "Cu 3d": 0.062, "Al 3p": 0.17}}, "ground_state": {"method": "r²SCAN", "program": "our DFT code", "energy_above_hull_meV_per_atom": 31, "magnetic_order": "none"}, "notes_on_the_results": {"notes": ["Within 1.5 eV of the Fermi level the density of states, per eV and atom and averaged over about 0.1 eV, is highest (0.46) at +1.45 eV. Within 1.5 eV of the Fermi level it is lowest (0.21) at +0.10 eV."]}, "run_times": {"this_property": ["Our DFT code, r²SCAN single point with density of states, 2 runs (13 atoms, 8×8×8 k-mesh, 15×15×15 k-mesh for the density of states): 27 to 29 s each on 16 vCPUs (AMD EPYC).", "Of these, the runs added for the analysis of the shells (methods run: r²SCAN) used 7.7 vCPU-minutes.", "Of these, the runs added for the analysis of the Fermi level (methods run: r²SCAN) used 7.2 vCPU-minutes.", "A calculation may also rest on runs that weren't added for it."]}}